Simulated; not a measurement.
{"formula": "Li3MnNbO6", "space_group": "C2", "property": "refractive index and optical absorption", "method": {"name": "r²SCAN+U by independent particles, moved to HSE06's gap, without excitons, local fields, phonons or spin–orbit coupling", "program": "dft", "known_error": "We have no test on magnets, and in our tests on 54 other crystals with direct gaps over 1.2 eV, it missed the refractive index measured below the gap by 3% on average."}, "notes": ["In a magnet one shift for all transitions is crude, and those within an ion's own shell, which colour many such crystals, are missing.", "The onsets share the error of HSE06's gap. In our tests on 44 magnetic insulators of 3d metals, HSE06 missed the measured gap, mostly an edge of absorption, by 0.7 eV on average, and was usually too wide.", "Coordinates of k are in the reciprocal axes of the conventional cell.", "The remaining notes are on the crystal's structure and ground state.", "In our tests on oxides, the gap in r²SCAN with a U missed measured ones by 0.5 eV on average, and was about as often too wide as too narrow.", "r²SCAN+U can choose the wrong magnetic order, or give one to a crystal that really has none."], "caution": "The crystal's structure or ground state is in some doubt; see the notes after the results.", "values": {"refractive_index_at_long_wavelengths": 2.12, "electronic_permittivity": 4.51, "refractive_index_at_589_nm": 2.2, "refractive_index_at_589_nm_by_polarisation": {"perpendicular to the ab plane": 2.12, "along b": 2.22, "along a": 2.25}, "birefringence_at_long_wavelengths": 0.104, "birefringence_at_589_nm": 0.123, "abbe_number": 20, "onset_of_direct_absorption_at_1_per_μm_eV": 3.97, "onset_above_band_gap_eV": 0.21, "onset_of_direct_absorption_at_10_per_μm_eV": 4.25, "direct_absorption_at_589_nm_per_μm": 0, "efficiency_of_an_ideal_solar_cell_0.5_μm_thick_by_direct_absorption_percent": 0.0}, "structure": {"cell": {"a": 5.088, "b": 8.849, "c": 5.085, "beta": 109.7}, "sites": [["Li", "2a", 0, 0, 0], ["Li", "2a", 0, 0.3031, 0], ["Li", "2a", 0, 0.6846, 0], ["Mn", "2b", 0, 0.8219, 0.5], ["Nb", "2b", 0, 0.4879, 0.5], ["O", "4c", 0.2015, 0.6586, 0.7395], ["O", "4c", 0.2253, 0.8414, 0.268], ["O", "4c", 0.2417, 0.4602, 0.268]], "relaxed_in": "r²SCAN+U (U = 1.7 eV on Mn)", "starting_structure": "a calculated one from the Open Quantum Materials Database"}, "ground_state": {"method": "r²SCAN+U", "program": "dft", "energy_above_hull_meV_per_atom": 54, "magnetic_order": "ferromagnetic", "kind_of_order_is_decided_in_this_method": false}, "notes_on_the_results": {"notes": ["Every transition is moved up by 1.21 eV, which makes the least direct gap 3.95 eV, as in HSE06. The band gap in HSE06 is 3.77 eV, and without phonons nothing is absorbed between the two.", "The transition across r²SCAN+U's least direct gap, at a point near k = (0.27, 1, −0.33), is weak: its Kane energy 2|p|²/m is 0.18 eV, as a mean over polarisations. The first transition at that point whose mean Kane energy is 1 eV or more lies 2.02 eV higher.", "The polarisations' onsets lie close together: their spread, from where one reaches 1 per μm to where all do, is 0.06 eV.", "Up to 11 eV, the mean ε₂, smoothed by 0.1 eV, has peaks of 6.3 at 6.3 eV and 6.8 at 10.5 eV.", "The remaining notes are on the crystal's structure and ground state.", "The magnetic order is undecided, since the lowest states are too close to rank with confidence.", "The gap depends on the order: in r²SCAN+U and on the same k-points, another state, with opposed spins and no net moment, has a gap that is 0.21 eV wider."]}, "run_times": {"this_property": ["HSE06 single point with band energies (11 atoms, 4×4×4 k-mesh, bands at 4 k-points, spin-polarised): 46 s on 16 vCPUs (Intel Xeon).", "r²SCAN+U single point with independent-particle optics (11 atoms, 8×8×8 k-mesh, 76 bands, k·p interpolation between the k-points, spin-polarised): 71 s on 16 vCPUs (Intel Xeon).", "r²SCAN+U single point with independent-particle optics (11 atoms, 8×8×8 k-mesh, 1 k-point for the optics, 27 empty bands, spin-polarised): 51 s on 16 vCPUs (Intel Xeon).", "Together these used 45 vCPU-minutes."]}}